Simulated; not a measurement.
{"formula": "LiCuPu2O2Se2", "space_group": "P-4m2", "property": "orbital make-up of the electronic states", "method": {"name": "r²SCAN, with Löwdin's projections of the states", "program": "our DFT code", "known_error": "In our tests on 61 crystals, our DFT code and VASP agreed within 0.05 eV on a centre and 1 point on a share nine times in ten, but another choice of orbitals often changes a share by 10 to 60% of itself, and typically moves a centre by 0.1 eV, or by 0.3 for an early metal's d and 0.7 for a metal's p."}, "notes": ["Our DFT code projects the states on free atoms' orbitals, made orthogonal by Löwdin's method, and our own script averages over energy, so counts and shares are approximate.", "A shell's centre is the mean energy of the middle 80% of its filled states, over all its element's atoms, and its marks are the means around their 10% and 90% points. Its count includes its share of the bonds, so a formally empty shell has one too.", "What a shell has below the lowest energy that is counted, as in the 2s bands of N, O and F, is left out, so its count can be short.", "Energies are from the valence-band top, and states are counted down to −12 eV. A shell may have gaps between its marks, so its centre is a mean and needn't be a level. Weight in a distant band can pull a mark far out, and the centre too.", "In reality the 5f states of Pu are much changed by spin–orbit coupling and by correlation, which are left out, so their figures are only a rough guide.", "The shares of the highest filled and the lowest empty state are means over any states that are degenerate with them. Those within 0.3 eV can differ, since a flatter band nearby can outweigh that state.", "The rest of the states lies in shells that aren't named, such as most elements' outer s, or in no orbital, as between the atoms. Most metals' empty p shells aren't projected on, so their neighbours' counts and shares take in part of that weight.", "The d shell of Pu is wide enough to take in part of the neighbours' states, so its weight in the filled states can be too high.", "These states are calculated without spin–orbit coupling, which would split Se 4p.", "The remaining notes are on the crystal's structure and ground state.", "A partly filled 5f shell has several states in r²SCAN, and a calculation can end in one that is up to 0.1 eV per atom above the lowest, with another gap and another ranking of the magnetic orders.", "r²SCAN puts the filled 5f levels of plutonium too high and the empty ones too low, so the real gap may be much wider than r²SCAN's.", "r²SCAN can choose the wrong magnetic order, or give one to a crystal that really has none."], "caution": "The crystal's structure or ground state is in some doubt; see the notes after the results.", "structure": {"cell": {"a": 3.967, "c": 8.818}, "sites": [["Li", "1a", 0, 0, 0], ["Cu", "1b", 0.5, 0.5, 0], ["Pu", "2g", 0, 0.5, 0.3612], ["O", "1c", 0.5, 0.5, 0.5], ["O", "1d", 0, 0, 0.5], ["Se", "2g", 0, 0.5, 0.8282]], "relaxed_in": "r²SCAN", "starting_structure": "a calculated one from the Open Quantum Materials Database"}, "values": {"filled_shells": {"Cu 3d": {"electrons_per_atom": 9.8, "centre_eV": -2.77, "lower_mark_eV": -4.2, "upper_mark_eV": -1.7}, "Pu 6d": {"electrons_per_atom": 1.3, "centre_eV": -4.96, "lower_mark_eV": -6.2, "upper_mark_eV": -2.1}, "Pu 5f": {"electrons_per_atom": 5.2, "centre_eV": -1.1, "lower_mark_eV": -3.1, "upper_mark_eV": -0.2}, "O 2p": {"electrons_per_atom": 4.7, "centre_eV": -4.96, "lower_mark_eV": -6.0, "upper_mark_eV": -3.5}, "Se 4p": {"electrons_per_atom": 4.8, "centre_eV": -3.97, "lower_mark_eV": -5.7, "upper_mark_eV": -1.7}}, "shares_within_0.3_eV_of_the_valence_band_top_percent": {"Pu 5f": 88, "Se 4p": 4, "Pu 6d": 3, "O 2p": 2, "Cu 3d": 1, "the rest": 2}, "shares_within_0.3_eV_of_the_conduction_band_bottom_percent": {"Pu 5f": 89, "Pu 6d": 5, "Se 4p": 3, "O 2p": 1, "Cu 3d": 1, "the rest": 2}, "shares_of_the_highest_filled_state_percent": {"Pu 5f": 86, "Se 4p": 6, "O 2p": 4, "Pu 6d": 2, "Cu 3d": 1, "the rest": 2}, "shares_of_the_lowest_empty_state_percent": {"Pu 5f": 84, "Pu 6d": 10, "Se 4p": 2, "Cu 3d": 1, "the rest": 4}, "other_spins_edge_below_the_valence_band_top_eV": 1.01, "other_spins_edge_above_the_conduction_band_bottom_eV": 1.09, "top_and_bottom_have_opposite_spins": false}, "ground_state": {"method": "r²SCAN", "program": "our DFT code", "energy_above_hull_meV_per_atom": 10, "magnetic_order": "ferromagnetic", "kind_of_order_is_decided_in_this_method": false}, "notes_on_the_results": {"notes": ["The remaining notes are on the crystal's structure and ground state.", "The ground state's moments on plutonium are the spins alone, without the orbital moments that spin–orbit coupling brings. The real moments on plutonium, and their order, may be quite different, or they may vanish.", "The magnetic order is undecided, since an order that lay near or below parallel spins in rougher runs has no final run on this structure.", "A distortion to a lower symmetry shifts atoms by up to 0.01 Å, which is averaged out in the structure that is given.", "The ground state's band edges weren't searched for again with spin–orbit coupling, so its gap with that may be too wide."]}, "run_times": {"this_property": ["Our DFT code, r²SCAN single point with density of states (32 atoms, 4×4×4 k-mesh, 7×7×7 k-mesh for the density of states, spin-polarised): 9.6 min on 16 vCPUs (Intel Xeon)."]}}